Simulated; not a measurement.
{"formula": "Cu2HgGeTe2Se2", "space_group": "C2", "property": "phonon spectrum", "method": {"name": "harmonic phonons by finite displacements in r²SCAN+rVV10", "program": "The DFT code for the forces and phonopy 4.13 for the dynamical matrices, with our own scripts for the force constants, their interpolation and the sums", "known_error": "In our tests on crystals that r²SCAN makes metals without moments, the entropy at 298 K was typically 2% from the measured one and at worst 13% too low (13 crystals), the highest optical frequency at Γ, without any longitudinal shift, typically 4% and at worst 14% (14), and the zone's boundary wasn't tested. Those tests had phonopy's usual interpolation, and not this one, which hasn't been tested against measurement. It's least sure for the softest sound waves, which it can make too stiff or too soft, and so for the displacements, above all in layers, chains or molecules."}, "notes": ["The force constants are from frozen waves at 6 distinct wavevectors, on a superlattice that is at least 11 Å across.", "The electrons are smeared by 0.15 eV, which weakens any anomaly that comes from the Fermi surface.", "The sums over the modes are given whether or not the crystal survives to each temperature, and leave out anharmonicity, thermal expansion and the electrons' part.", "The k-points can move a metal's low modes far: in our tests a denser mesh raised one by half in one metal, and made a large imaginary one real in another.", "An instability that the Fermi surface causes between the calculated wavevectors could be missed, as could a weak one to a uniform strain.", "The Debye temperature is that of a Debye spectrum with the same mean frequency, and can lie far from the usual one, which rests on the sound waves.", "Wavevectors q are in the reciprocal axes of the conventional cell.", "The values leave out spin–orbit coupling.", "The remaining notes are on the crystal's structure and ground state.", "r²SCAN+rVV10 puts Cu's and Ag's filled d levels too high, so such a compound's gap is typically 0.6 to 1.1 eV too narrow, and can close."], "caution": "Some of these results are doubtful; see the notes after them.", "values": {"has_imaginary_modes": false, "highest_frequency_cm-1": 258, "optical_frequencies_at_gamma_cm-1": [34, 35, 50, 65, 78, 79, 122, 123, 139, 148, 153, 155, 160, 168, 173, 176, 186, 201, 220, 228, 252], "frequencies_at_zone_boundary_cm-1": {"q = (1, 0, 0)": [29, 30, 37, 45, 45, 54, 68, 69, 97, 102, 126, 126, 150, 150, 164, 165, 168, 169, 178, 189, 198, 226, 235, 258], "q = (1/2, 1/2, 1/2)": [30, 32, 34, 38, 45, 51, 65, 71, 108, 117, 120, 133, 141, 144, 162, 166, 168, 173, 177, 194, 196, 224, 233, 256], "q = (1, 0, 1/2)": [32, 36, 41, 52, 57, 63, 73, 74, 105, 105, 121, 123, 140, 142, 159, 162, 164, 176, 180, 192, 201, 224, 235, 252], "q = (1/2, 1/2, 0)": [32, 37, 41, 51, 58, 64, 72, 76, 98, 105, 122, 126, 141, 146, 158, 160, 162, 175, 183, 194, 199, 223, 238, 249], "q = (0, 0, 1/2)": [33, 38, 39, 50, 60, 65, 74, 75, 93, 104, 123, 129, 142, 144, 158, 159, 164, 178, 180, 189, 202, 228, 234, 248]}, "dispersion_cm-1": {"(ζ, 0, 0)": {"ζ = 0": [0, 0, 0, 34, 35, 50, 65, 78, 79, 122, 123, 139, 148, 153, 155, 160, 168, 173, 176, 186, 201, 220, 228, 252], "ζ = 1/4*": [14, 14, 24, 34, 36, 50, 63, 77, 78, 123, 123, 137, 148, 151, 155, 162, 168, 173, 176, 187, 200, 221, 229, 252], "ζ = 1/2*": [24, 24, 36, 38, 40, 58, 60, 75, 75, 124, 125, 130, 148, 150, 158, 165, 167, 172, 177, 188, 200, 223, 232, 254], "ζ = 3/4*": [28, 29, 38, 43, 43, 56, 68, 71, 81, 116, 126, 126, 149, 150, 162, 166, 167, 171, 177, 188, 199, 225, 234, 257], "ζ = 1": [29, 30, 37, 45, 45, 54, 68, 69, 97, 102, 126, 126, 150, 150, 164, 165, 168, 169, 178, 189, 198, 226, 235, 258]}, "(0, ζ, 0)": {"ζ = 0": [0, 0, 0, 34, 35, 50, 65, 78, 79, 122, 123, 139, 148, 153, 155, 160, 168, 173, 176, 186, 201, 220, 228, 252], "ζ = 1/4*": [24, 27, 37, 39, 50, 55, 64, 78, 79, 119, 121, 137, 147, 148, 156, 159, 163, 176, 179, 189, 200, 221, 233, 249], "ζ = 1/2*": [32, 38, 40, 50, 60, 63, 73, 74, 94, 115, 115, 127, 142, 145, 158, 161, 161, 175, 183, 194, 199, 223, 238, 249], "ζ = 3/4*": [33, 35, 38, 50, 52, 57, 69, 70, 103, 107, 120, 125, 145, 148, 159, 162, 165, 172, 182, 193, 198, 225, 237, 254], "ζ = 1": [29, 30, 37, 45, 45, 54, 68, 69, 97, 102, 126, 126, 150, 150, 164, 165, 168, 169, 178, 189, 198, 226, 235, 258]}, "(0, 0, ζ)": {"ζ = 0": [0, 0, 0, 34, 35, 50, 65, 78, 79, 122, 123, 139, 148, 153, 155, 160, 168, 173, 176, 186, 201, 220, 228, 252], "ζ = 1/8*": [14, 16, 26, 35, 38, 51, 64, 78, 79, 120, 123, 138, 147, 151, 156, 160, 167, 173, 177, 187, 201, 221, 229, 251], "ζ = 1/4*": [25, 28, 37, 41, 51, 59, 63, 77, 79, 117, 123, 136, 144, 148, 157, 159, 167, 175, 178, 188, 201, 224, 231, 250], "ζ = 3/8*": [31, 35, 39, 47, 57, 63, 75, 76, 81, 111, 123, 131, 142, 145, 158, 159, 165, 177, 179, 189, 202, 227, 233, 248], "ζ = 1/2": [33, 38, 39, 50, 60, 65, 74, 75, 93, 104, 123, 129, 142, 144, 158, 159, 164, 178, 180, 189, 202, 228, 234, 248]}}, "density_of_states": {"bin_width_cm-1": 20, "percent_of_modes": [0, 13, 11, 10, 2, 6, 8, 12, 15, 8, 1, 8, 4]}, "mean_frequency_cm-1": 129, "mean_frequency_by_element_cm-1": {"Cu": 124, "Hg": 60, "Ge": 181, "Te": 118, "Se": 153}, "debye_temperature_of_the_mean_frequency_K": 247, "widest_gap_cm-1": 18, "branch_groups": [{"branches": 21, "range_cm-1": [0, 202], "kinetic_energy_percent": {"Cu": 29, "Te": 27, "Se": 25, "Hg": 14}}, {"branches": 2, "range_cm-1": [220, 239], "kinetic_energy_percent": {"Ge": 63, "Se": 20, "Te": 16}}, {"branches": 1, "range_cm-1": [248, 258], "kinetic_energy_percent": {"Ge": 60, "Se": 38}}], "zero_point_energy_meV_per_atom": 23.9, "vibrational_free_energy_meV_per_atom": {"50 K": 22, "100 K": 16, "200 K": -11, "298 K": -49, "600 K": -210, "1000 K": -482}, "vibrational_entropy_J_per_K_mol_atoms": {"50 K": 7.8, "100 K": 17.9, "200 K": 32.5, "298 K": 41.8, "600 K": 58.9, "1000 K": 71.6}, "isochoric_heat_capacity_J_per_K_mol_atoms": {"50 K": 10.8, "100 K": 18.4, "200 K": 22.9, "298 K": 24.0, "600 K": 24.7, "1000 K": 24.9}, "isochoric_specific_heat_at_298_K_J_per_g_K": 0.236, "mean_on_site_force_constant_N_per_m": {"Cu": 68, "Hg": 64, "Ge": 164, "Te": 127, "Se": 126}, "rms_displacement_along_one_axis_at_298_K_Å": {"Cu": 0.136, "Hg": 0.153, "Ge": 0.102, "Te": 0.109, "Se": 0.11}, "rms_displacement_along_one_axis_at_0_K_Å": {"Cu": 0.053, "Hg": 0.044, "Ge": 0.043, "Te": 0.04, "Se": 0.044}, "rms_displacement_by_axis_at_298_K_Å": {"Cu": {"a": 0.14, "b": 0.134, "c": 0.133}, "Hg": {"a": 0.147, "b": 0.151, "c": 0.153}, "Ge": {"a": 0.099, "b": 0.103, "c": 0.104}, "Te": {"a": 0.114, "b": 0.109, "c": 0.11}, "Se": {"a": 0.105, "b": 0.11, "c": 0.109}}}, "structure": {"cell": {"a": 12.838, "b": 5.965, "c": 5.95, "beta": 116.75}, "sites": [["Cu", "4c", 0.2498, 0, 0.2773], ["Hg", "2a", 0, 0.5035, 0], ["Ge", "2b", 0, 0.0315, 0.5], ["Te", "4c", 0.1416, 0.7773, 0.8699], ["Se", "4c", 0.134, 0.2424, 0.3976]], "relaxed_in": "r²SCAN+rVV10", "starting_structure": "a calculated one from the Open Quantum Materials Database"}, "ground_state": {"method": "r²SCAN+rVV10", "program": "dft", "energy_above_hull_meV_per_atom": 20, "magnetic_order": "none"}, "notes_on_the_results": {"notes": ["For the interpolation, each force constant is shared among its pair's periodic images, with weights that fall as the seventh power of their distance, and the shares are then adjusted to meet Born and Huang's conditions of rotational invariance and zero stress. That leaves the modes at the superlattice's own wavevectors as they were calculated.", "The zone's boundary is listed only where a wave doubles the cell. The softest mode there has 71% of its kinetic energy on Hg and 13% on Te. Hg moves furthest.", "It's calculated as a metal, without LO–TO splitting, so if the real crystal has a gap, the top of each band of modes may be too low.", "The dispersion's lines are in the reciprocal axes of the conventional cell, and run from Γ up to the wave that doubles the primitive cell. A point with * is interpolated, which is least sure for the lowest branches, and can make a real mode imaginary, or an imaginary one real."]}, "run_times": {"this_property": ["r²SCAN+rVV10 single point, 114 runs: from 29 s (8 atoms, 480 k-points) to 1.8 min (16 atoms, 240 k-points) on 16 vCPUs (AMD EPYC), summing to 2.0 h.", "phonopy, phonon spectrum and thermal properties from given force constants (8 atoms): 1 s on 4 vCPUs (AMD EPYC).", "phonopy, phonon spectrum and thermal properties from given force constants (8 atoms): 1 s on 1 vCPU (Intel Xeon).", "phonopy, phonon density of states from given force constants (8 atoms): 1 s on 1 vCPU (Intel Xeon).", "phonopy, phonon dispersion from given force constants (8 atoms): 1 s on 1 vCPU (Intel Xeon).", "Together these used 33 vCPU-hours."]}}